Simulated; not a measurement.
{"formula": "ErAlGe", "space_group": "Cmcm", "property": "electric field gradients and quadrupole couplings", "method": {"name": "r²SCAN", "program": "our DFT code", "known_error": "In our tests on 74 crystals, 83 quadrupole couplings of various elements lay typically 10% from the measured ones, and within 25% four times in five, though small ones can be far off."}, "notes": ["The gradients are for atoms at rest. Vzz is the tensor's principal value of largest size. A coupling is the size of eQVzz/h, for the isotope's tabulated quadrupole moment Q (Stone, IAEA, INDC(NDS)-0833, 2021).", "In our tests on five metals of lanthanides with 4f in the core, each relaxed in both codes, our DFT code's and VASP's gradients at atoms other than the lanthanide and Pt differed by up to a quarter, and small ones and their asymmetries by more.", "Any hyperfine field from the 4f moments of Er is left out.", "The remaining notes are on the crystal's structure and ground state.", "Er is calculated as trivalent, with its 4f electrons held in the core, so their moment and levels are left out. Its PAW file is pslibrary's, regenerated with an added f projector that was set by agreement with VASP."], "caution": "Some of these results are doubtful; see the notes after them.", "values": {"sites": {"Er": {"Vzz_1e21_V_per_m2": null}, "Al": {"Vzz_1e21_V_per_m2": -2.14, "asymmetry": 0.27, "Vzz_axis": "at 84° to its shortest bond (to Ge)", "isotope": "27Al", "quadrupole_coupling_size_MHz": 7.58, "highest_NQR_line_MHz": 2.24}, "Ge": {"Vzz_1e21_V_per_m2": 6.03, "asymmetry": 0.38, "isotope": "73Ge", "quadrupole_coupling_size_MHz": 28.6, "highest_NQR_line_MHz": 4.71}}}, "structure": {"cell": {"a": 4.01, "b": 10.333, "c": 5.695}, "sites": [["Er", "4c", 0, 0.3104, 0.25], ["Al", "4a", 0, 0, 0], ["Ge", "4c", 0, 0.6071, 0.25]], "relaxed_in": "r²SCAN", "starting_structure": "a calculated one from the Materials Project"}, "ground_state": {"method": "r²SCAN", "program": "our DFT code", "energy_above_hull_meV_per_atom": 0, "magnetic_order_without_4f_moments": "none"}, "notes_on_the_results": {"notes": ["In 10²¹ V/m², Vzz comes out as +2.07 (asymmetry 0.39) at Er. That isn't given as a value, since the 4f electrons are frozen as a round shell, which leaves out their own gradient.", "By Löwdin's projections, Al's p orbital along the axis of Vzz holds 0.87 electrons, and the two across it 0.62 each on average. These counts move charge from anions to cations, so they compare only between sites with like neighbours, and to about 0.03 electron. In our tests such counts followed large changes of a gradient, but not always those of about 10%.", "At Ge, a coarser mesh of k-points may change the gradient by up to a quarter, or by 0.04 × 10²¹ V/m² where it is small."]}, "run_times": {"this_property": ["Our DFT code, r²SCAN single point with electric field gradients (6 atoms, 3,200 k-points): 14 s on 16 vCPUs (AMD EPYC).", "Our DFT code, r²SCAN single point with electric field gradients (6 atoms, 1,512 k-points): 15 s on 4 vCPUs (AMD EPYC).", "Our DFT code, r²SCAN single point (6 atoms, 750 k-points): 12 s on 4 vCPUs (AMD EPYC).", "Together these used 5.5 vCPU-minutes."]}}